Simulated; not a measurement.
{"formula": "LiHgSeI", "space_group": "Pmma", "property": "electric field gradients and quadrupole couplings", "method": {"name": "r²SCAN+rVV10", "program": "dft", "known_error": "These runs use's own PAW data, which differ from the ground state's."}, "notes": ["The gradients are for atoms at rest. Vzz is the tensor's principal value of largest size. A coupling is the size of eQVzz/h, for the isotope's tabulated quadrupole moment Q (Stone, IAEA, INDC(NDS)-0833, 2021). A site's number counts its element's sites in the structure's order.", "Spin–orbit coupling is left out, which can move the gradients at and beside Hg and I. In our tests it moved some heavy elements' by next to nothing, and Bi's in Bi₂Se₃ by over half.", "The remaining notes are on the crystal's structure and ground state.", "The gap in r²SCAN+rVV10 is typically 20 to 30% too narrow, by our tests.", "With spin–orbit coupling a gap in r²SCAN+rVV10 is usually too narrow, so it needn't be nearer the real one than the gap without."], "caution": "Some of these results are doubtful; see the notes after them.", "structure": {"cell": {"a": 10.368, "b": 4.788, "c": 9.691}, "sites": [["Li", "4i", 0.0828, 0, 0.2749], ["Hg", "2b", 0, 0.5, 0], ["Hg", "2f", 0.25, 0.5, 0.7224], ["Se", "4j", 0.0102, 0.5, 0.7434], ["I", "2e", 0.25, 0, 0.038], ["I", "2e", 0.25, 0, 0.4918]], "relaxed_in": "r²SCAN+rVV10", "starting_structure": "a calculated one, made by putting other elements into a structure from the Materials Project or the Crystallography Open Database and relaxing it with the learned potential PET-OMat"}, "values": {"sites": {"Li": {"Vzz_1e21_V_per_m2": -0.072, "asymmetry": 0.76, "isotope": "7Li", "quadrupole_coupling_size_MHz": 0.069, "highest_NQR_line_MHz": 0.038}, "Hg1": {"Vzz_1e21_V_per_m2": -62.0, "asymmetry": 0.05, "Vzz_axis": "along c (towards a neighbouring Se)", "isotope": "201Hg", "quadrupole_coupling_size_MHz": 580, "highest_NQR_line_MHz": 290}, "Hg2": {"Vzz_1e21_V_per_m2": -57.3, "asymmetry": 0.04, "Vzz_axis": "along a (towards a neighbouring Se)", "isotope": "201Hg", "quadrupole_coupling_size_MHz": 536, "highest_NQR_line_MHz": 268}, "Se": {"Vzz_1e21_V_per_m2": -32.7, "asymmetry": 0.32}, "I1": {"Vzz_1e21_V_per_m2": -5.21, "asymmetry": 0.97, "isotope": "127I", "quadrupole_coupling_size_MHz": 86.8, "highest_NQR_line_MHz": 23.1}, "I2": {"Vzz_1e21_V_per_m2": 8.9, "asymmetry": 0.59, "isotope": "127I", "quadrupole_coupling_size_MHz": 148, "highest_NQR_line_MHz": 41.9}}}, "ground_state": {"method": "r²SCAN+rVV10", "program": "dft", "energy_above_hull_meV_per_atom": 20, "magnetic_order": "none"}, "notes_on_the_results": {"notes": ["We haven't compared a gradient at Hg1 and Hg2 with measurement, so the known error doesn't cover it.", "Where the asymmetry is near 1, Vzz's sign and axis say little."]}, "run_times": {"this_property": ["r²SCAN+rVV10 single point with electric field gradients (16 atoms, 84 k-points): 53 s on 4 vCPUs (Intel Xeon)."]}}